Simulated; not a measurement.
{"formula": "Zn(HSO4)2", "space_group": "P2_1/c", "property": "Seebeck coefficient against doping and temperature", "of": {"carriers": "holes"}, "method": {"name": "Boltzmann equation at a constant relaxation time, on r²SCAN's bands with spin–orbit coupling", "program": "The DFT code and BoltzTraP2 26.3.1", "known_error": "In our only tests with gaps over 1 eV in r²SCAN, on three oxides and TiCoSb, whose gaps reach 2.2 eV, it fell short of all 14 measured coefficients, typically by a third. Our checks add no k-points between the lines that a note describes, so a value can occasionally be off by several times what they show, above all where many bands cross near an edge, as in a supercell."}, "notes": ["Each mass is that of one parabolic band with as many holes and the same conductivity or Seebeck coefficient.", "The values without an axis are for grains of all orientations side by side. In so low a symmetry the axes are the conductivity's principal ones, which are found anew at each doping and temperature.", "While one sign of carrier conducts, the coefficient depends on how the relaxation time changes with energy, and not on its length. The second set of values has scattering in proportion to the density of states, which in doped crystals missed measurements by more, nearly always falling short, and sometimes had the wrong sign.", "Doping only moves the Fermi level in the static crystal's bands, which is crude at 10²¹ per cm³. Phonon drag and polarons are left out, and whether the crystal can be so doped or so heated isn't calculated.", "The remaining notes are on the crystal's structure and ground state.", "The gap in r²SCAN is typically 20 to 30% too narrow, by our tests."], "caution": "Some of these results are doubtful; see the notes after them.", "values": {"net_doping_per_cm3": [1e+18, 1e+19, 1e+20, 1e+21], "seebeck_coefficient_microvolt_per_K": {"300 K": [639, 441, 250, 104], "600 K": [751, 552, 356, 175], "900 K": [807, 608, 411, 219]}, "seebeck_coefficient_with_scattering_by_density_of_states_microvolt_per_K": {"300 K": [570, 372, 180, 23], "600 K": [670, 472, 275, 93], "900 K": [733, 535, 337, 147]}, "seebeck_coefficient_by_axis_microvolt_per_K": {"best conducting": {"300 K": [633, 436, 254, 108], "600 K": [755, 557, 360, 178], "900 K": [807, 609, 411, 218]}, "second": {"300 K": [643, 446, 245, 99], "600 K": [742, 544, 347, 165], "900 K": [799, 601, 403, 212]}, "third": {"300 K": [642, 444, 252, 105], "600 K": [761, 563, 367, 188], "900 K": [820, 622, 424, 233]}}, "conductivity_over_relaxation_time_1e18_per_ohm_m_s": {"300 K": [0.0086, 0.086, 0.83, 6.2], "600 K": [0.0055, 0.055, 0.54, 4.5], "900 K": [0.0038, 0.038, 0.37, 3.3]}, "conductivity_over_relaxation_time_by_axis_1e18_per_ohm_m_s": {"best conducting": {"300 K": [0.011, 0.11, 1.0, 8.1], "600 K": [0.0071, 0.07, 0.69, 5.9], "900 K": [0.0049, 0.049, 0.48, 4.4]}, "second": {"300 K": [0.011, 0.11, 1.0, 7.4], "600 K": [0.0065, 0.065, 0.63, 5.2], "900 K": [0.0043, 0.043, 0.42, 3.7]}, "third": {"300 K": [0.0044, 0.044, 0.43, 3.2], "600 K": [0.003, 0.03, 0.29, 2.5], "900 K": [0.0021, 0.021, 0.21, 2.0]}}, "fermi_level_below_the_valence_band_top_eV": {"300 K": [-0.13, -0.07, 0.0, 0.09], "600 K": [-0.33, -0.21, -0.09, 0.04], "900 K": [-0.56, -0.38, -0.2, -0.02]}, "conductivity_mass_in_electron_masses": {"300 K": [3.3, 3.3, 3.4, 4.5], "600 K": [5.1, 5.1, 5.2, 6.2], "900 K": [7.5, 7.5, 7.6, 8.4]}, "seebeck_mass_in_electron_masses": {"300 K": [3.1, 3.1, 3.2, 3.8], "600 K": [3.7, 3.7, 3.7, 3.8], "900 K": [3.8, 3.8, 3.8, 3.8]}, "highest_power_factor_over_relaxation_time_1e10_W_per_m_K2_s": {"300 K": 6.9, "600 K": 14, "900 K": 16}, "doping_at_that_power_factor_per_cm3": {"300 K": 5e+20, "600 K": 1e+21, "900 K": 1e+21}, "seebeck_coefficient_at_that_power_factor_microvolt_per_K": {"300 K": 136, "600 K": 175, "900 K": 219}, "gap_of_these_bands_eV": 5.77}, "structure": {"cell": {"a": 4.888, "b": 8.324, "c": 8.061, "beta": 117.83}, "sites": [["Zn", "2a", 0, 0, 0], ["H", "4e", 0.4257, 0.018, 0.6481], ["S", "4e", 0.3296, 0.6785, 0.2778], ["O", "4e", 0.0664, 0.6278, 0.3027], ["O", "4e", 0.3029, 0.6522, 0.7208], ["O", "4e", 0.3175, 0.5869, 0.1063], ["O", "4e", 0.3737, 0.1469, 0.0585]], "relaxed_in": "r²SCAN", "starting_structure": "a calculated one from the Materials Project"}, "ground_state": {"method": "r²SCAN", "program": "dft", "energy_above_hull_meV_per_atom": 0, "magnetic_order": "none"}, "notes_on_the_results": {"notes": ["The bands have a gap of 5.77 eV, against a gap of 5.77 eV without spin–orbit coupling.", "Within 0.3 eV of their top, the valence bands have maxima at Γ (one valley), at the zone-boundary point k = (0, 0.5, 0.5) (one valley, 0.13 eV lower), at the zone-boundary point k = (0.5, 0, 0) (one valley, 0.13 eV lower), at the zone-boundary point k = (0.5, 0.5, −0.5) (one valley, 0.18 eV lower) and further off at other points. Here k is in the reciprocal axes of the conventional cell. Valleys with a barrier of under 15 meV between them count as one. Where two bands cross, the interpolation can make the crossing look like a valley.", "The sums count the calculated bands' states within 1.2 eV of the band edges, with BoltzTraP2's limit on the Fermi function's argument (fd._FD_XMAX) set to 60. For the second set, our script finds the mean squared velocity at each energy in bins of 0.005 meV, on up to eight randomly shifted k-meshes.", "BoltzTraP2 interpolated the bands from 431 k-points that symmetry leaves distinct, and misses further points near the edges by about 1 meV. The crystal's lattice planes lie up to 8.3 Å apart, so each k-point near a band edge was put on a line of 16 across the zone, at right angles to those planes. As a check, the sums were repeated with lines of half as many, and with a Fourier series that is smoother from one line to the next, each time with other random shifts. That changes the given tables of Seebeck coefficients and conductivities by 5% or less, with a coefficient's size taken as at least 86 μV/K and at most 500.", "The highest power factor is sought among the dopings of 10¹⁷ to 10²¹ per cm³ that give the coefficient the carriers' own sign, and leave the Fermi level within 0.5 eV of the gap. At 600 and 900 K it is still rising at one of those limits."]}, "run_times": {"this_property": ["r²SCAN+SOC single point with band energies, 3 runs (26 atoms, 36 k-points): from 21 s (bands at 48 k-points) to 35 s (bands at 72 k-points) on 16 vCPUs (AMD EPYC), summing to 85 s.", "r²SCAN+SOC single point with band energies, 2 runs (26 atoms, 36 k-points): 2.1 min (bands at 147 k-points) and 2.3 min (bands at 148 k-points) on 16 vCPUs (Intel Xeon).", "BoltzTraP2, band interpolation and Boltzmann transport, 3 runs (26 atoms, 13 bands): from 24 s to 30 s (both of those: 431 irreducible k-points) on 4 vCPUs (AMD EPYC), summing to 82 s.", "BoltzTraP2, band interpolation and search for valleys (26 atoms, 13 bands, 142 irreducible k-points): 2 s on 4 vCPUs (Intel Xeon).", "Together these used 99 vCPU-minutes."]}}